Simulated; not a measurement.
{"formula": "Co3Ni", "space_group": "Pm-3m", "property": "surface energy and work function", "of": {"face": "(1 1 0)", "terminations": ["2 Co, with CoNi at 1.24 Å beneath it as cut", "CoNi, with 2 Co at 1.24 Å beneath it as cut"]}, "method": {"name": "r²SCAN on a slab", "program": "dft", "known_error": "In our r²SCAN tests on four faces of Fe and Ni, work functions were 0.25 to 1.0 eV too low, and Fe's mean surface energy matched measurement; other magnets' are untested."}, "notes": ["The slab was started in the crystal's magnetic order, and no other was tried at the face.", "The surface stress is rough: in our test on one face of a metal, it went from 0.8 to 1.9 N/m with the mesh and the thickness.", "The moments are sizes, for each element's outermost atoms, however deep those lie. Each is within a sphere whose radius is about 0.4 of its atom's shortest bond, so a change in that bond at the face changes the value by that alone.", "The cut breaks 34.7 Co–Co (2.47 Å) and 34.7 Co–Ni (2.47 Å) bonds per nm², for the two new faces together.", "The slab's two sides differ, so its energy and stress are their means, and any pair of numbers is in the order of the terminations.", "The slab is bare and stoichiometric. A learned potential (PET-OMat) chose its cut and starting positions, from which r²SCAN relaxed it, with its middle held. A reconstruction may have been missed, and no other thickness was tried.", "The remaining notes are on the crystal's structure and ground state.", "r²SCAN puts the magnetic metals Cr, Fe and Co too low in energy beside many of their compounds, so one that has been made can seem unstable, most of all where that element is among its competing phases.", "r²SCAN can give a metal moments that are too large, or that the real one lacks, and can choose the wrong order."], "caution": "The crystal's structure or ground state is in some doubt; see the notes after the results.", "structure": {"cell": {"a": 3.498}, "sites": [["Co", "3c", 0, 0.5, 0.5], ["Ni", "1a", 0, 0, 0]], "relaxed_in": "r²SCAN", "starting_structure": "a calculated one from the Materials Project", "slab": {"atoms": 20, "thickness_A": 12.4, "surface_cell": {"a": 3.5, "b": 4.95, "gamma": 90.0}}}, "values": {"mean_surface_energy_J_per_m2": 2.68, "work_function_eV": [4.41, 4.33], "mean_tensile_surface_stress_averaged_over_directions_N_per_m": 1.5, "outer_atoms_move_out_from_slab_middle_A": [{"Co": -0.15}, {"Co": -0.16, "Ni": -0.08}], "moment_within_spheres_of_topmost_atoms_μB": [{"Co": 2.06, "Ni": 0.72}, {"Co": 2.08, "Ni": 0.87}], "their_moment_within_spheres_in_the_crystal_μB": [{"Co": 1.99, "Ni": 0.7}, {"Co": 1.99, "Ni": 0.7}]}, "ground_state": {"method": "r²SCAN", "program": "dft", "energy_above_hull_meV_per_atom": 14, "magnetic_order": "ferromagnetic"}, "notes_on_the_results": {"notes": ["Another cut of this face gives 2.76 J/m².", "The remaining notes are on the crystal's structure and ground state.", "The crystal lies 14 meV per atom above another structure of this formula, one from the Materials Project in space group P6_3/mmc."]}, "run_times": {"this_property": ["The learned potential PET-OMat, first guess at the structure, which DFT may not use (4 atoms): 13 s on 4 vCPUs (AMD EPYC).", "The learned potential PET-OMat, screening and relaxations of candidate slabs, 3 runs (at most 96 atoms): from 22 s (1 face) to 72 s (8 faces) on 16 vCPUs, summing to 2.0 min.", "r²SCAN relaxation in a fixed cell, 4 runs (spin-polarised, cell with vacuum, 4 steps): from 21 s (12 atoms, 121 k-points) to 86 s (40 atoms, 48 k-points) on 16 vCPUs (AMD EPYC), summing to 3.1 min.", "r²SCAN single point, 5 runs (spin-polarised): from 32 s (12 atoms, 256 k-points, cell with vacuum) to 1.9 min (40 atoms, 88 k-points, cell with vacuum) on 16 vCPUs (AMD EPYC), summing to 4.4 min.", "r²SCAN single point, 3 runs (4 atoms, spin-polarised): from 24 s (3,993 k-points) to 69 s (4,752 k-points) on 4 vCPUs (AMD EPYC), summing to 2.0 min.", "Together these used 2.7 vCPU-hours.", "These runs were for 4 cuts of its faces together."]}}